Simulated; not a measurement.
{"material": "amorphous SiO₂/largely crystalline HfO₂ with an oxide layer of 50% Nb and 50% Zr", "family": "dipole layers between amorphous silica and largely crystalline hafnia", "design": {"dopant": "Nb", "codopant": "Zr", "share": 50}, "added_cations_1e14_per_cm2": {"Nb": 3.63, "Zr": 3.63}, "method": "Learned potentials made this structure. NEP89 quenched the two films, and PET-MAD relaxed them, and then, with every mass set to 25 u, melted the middle of the stack at 5000 K, held it at 3200 K for 4.5 ps, cooled it to 1400 K in 9 ps and then to 100 K, and relaxed it. r²SCAN at 500 eV (PAW, Γ point, dipole correction) then relaxed it for up to 12 steps, towards 0.12 eV/Å. Atoms tagged 0 stayed where the potentials put them, and those tagged 2 moved as one body. The undoped stacks' and crystalline oxides' values were calculated beforehand in the DFT code, with the same PAW files. A threshold shift is the vacuum step of a blank, which is the same stack with a layer of HfO₂, less this stack's.", "check_against_measurements": "This method missed its check: for six elements, differences between mean shifts were 0.32 V off, where 0.25 was allowed and predicting no change gives 0.44. That supports a large change's direction, and not its size. The other quantities are unchecked. No measured shift was compared for Nb. No measured shift was compared for Zr.", "limits": "There is no silicon channel, gate metal or fixed charge, and the layer was put at the interface by hand. The potentials have no explicit long-range electrostatics. PET-MAD's energies favour large dipoles more than r²SCAN's do, so it probably exaggerates differences between layers. The slab's free faces can set its gap. The melt's height is fixed by an assumed volume for each oxide, which the added thickness mostly repeats.", "note": "This is one small glass. Its step scatters from glass to glass by 0.6 to 1.2 V, depending on the layer, so only the mean of many is a prediction. A state's shares are as the DFT code divides it among the atoms, and another division would give other shares.", "zero_of_the_shifts": "The blank only adds HfO₂ to HfO₂, which should shift nothing, yet its vacuum step lies 0.26 ± 0.05 V from that of the stack with no layer, for an unknown cause. So the zero of these shifts is unsure by about that much, and those from the blank were mostly more negative than the measured ones. This layer's mean shift is negative from the blank and positive from the stack with no layer, so the calculation doesn't show which way it moves a threshold.", "threshold_shift_of_all_cells_V": {"mean": -0.132, "standard_error": 0.067, "cells": 126, "mean_from_the_stack_with_no_layer": 0.133}, "r2SCAN": {"vacuum_step_hafnia_less_silica_eV": -0.129, "slab_gap_eV": 2.107, "highest_filled_state_shares": {"O": 0.96, "Si": 0.01, "Hf": 0.01, "Nb": 0.01, "Zr": 0.01}, "lowest_empty_state_shares": {"O": 0.34, "Si": 0.03, "Hf": 0.0, "Nb": 0.63, "Zr": 0.0}, "threshold_shift_V": -1.574, "largest_force_left_eV_per_angstrom": 0.467, "dopants": {"Nb": {"effective_coordination_number": 4.12, "oxygen_bond_angstrom": 1.882, "share_of_its_oxygens_on_Si": 0.5, "share_of_its_oxygens_on_Hf": 0.22}, "Zr": {"effective_coordination_number": 5.33, "oxygen_bond_angstrom": 2.104, "share_of_its_oxygens_on_Si": 0.24, "share_of_its_oxygens_on_Hf": 0.52}}, "Si_O_Si_bridges": 40, "oxygens_on_one_Si": 16, "O_O_bonds": 0}, "structure_from_the_learned_potentials": {"cell_angstrom": [10.5, 10.5, 29.0], "elements": "O O O O O Si Si Si Si O Si Si O O O O O O O O Si Si O O Si Si O O O O Si O O Si Si O O Si O O Si Si Si Si O Si O O O O O O Si Si O O O Si O O O O O Si O O O O O Si O O Hf O Hf Hf Hf Hf O O O O O O O O O O O Hf O O O O O O O O O O O O O O Hf Hf Hf O O O O O Hf Hf Hf O O O O O Hf Hf Hf Hf Hf Hf O Hf O Hf Hf O O O O O Hf Hf O O Hf O O O O O Nb O O Nb O O O O O O O Nb O Zr O Nb Zr Zr O O O O Zr O", "tags": "01101001111001001110010101100011110000111111101110000111000000000011100122111121112121122122212112121221121221212121121212212222112211112122211211111111111111111111111111", "positions_angstrom": [[1.5, 6.109, 8.372], [8.588, 1.566, 11.74], [0.878, 8.852, 12.037], [9.453, 1.032, 5.045], [10.273, 6.381, 12.379], [4.208, 8.184, 6.05], [9.647, 2.476, 5.84], [8.013, 1.625, 16.489], [0.75, 7.336, 11.542], [2.89, 8.643, 10.349], [8.081, 4.886, 9.163], [3.072, 6.487, 8.238], [7.533, 4.379, 7.741], [8.793, 0.23, 16.297], [8.498, 3.562, 5.426], [2.8, 2.696, 7.364], [2.247, 1.769, 9.654], [0.23, 3.069, 10.969], [6.838, 4.423, 15.361], [9.347, 2.106, 7.403], [7.524, 4.675, 6.155], [9.136, 3.08, 11.388], [7.769, 8.031, 7.484], [2.775, 4.45, 14.346], [6.704, 9.218, 7.513], [0.038, 6.614, 8.669], [7.696, 6.591, 12.23], [3.265, 4.152, 5.28], [8.193, 6.123, 5.77], [9.105, 8.671, 5.244], [1.681, 2.322, 11.106], [5.036, 3.189, 13.732], [9.122, 0.426, 9.545], [3.391, 3.118, 13.604], [9.963, 10.041, 5.556], [0.976, 9.902, 5.037], [5.645, 8.907, 6.328], [2.952, 1.328, 8.228], [1.389, 0.955, 11.913], [6.877, 6.657, 20.28], [8.941, 5.719, 13.0], [3.513, 7.27, 10.9], [8.005, 0.416, 10.737], [5.934, 3.142, 15.122], [8.159, 3.648, 10.192], [2.338, 2.895, 5.807], [7.731, 9.314, 11.171], [3.826, 6.338, 9.653], [7.214, 6.231, 9.679], [3.351, 7.867, 7.403], [0.69, 3.065, 5.675], [9.98, 10.101, 7.178], [4.397, 5.188, 5.918], [5.237, 0.095, 9.749], [5.913, 9.175, 9.038], [2.148, 6.812, 16.043], [5.934, 4.643, 5.715], [2.359, 10.478, 5.652], [3.961, 5.355, 7.486], [3.424, 9.337, 5.23], [2.252, 0.192, 7.284], [2.692, 1.472, 5.057], [4.458, 0.77, 8.492], [8.807, 7.499, 6.377], [10.143, 7.243, 7.24], [4.354, 6.725, 5.303], [0.111, 7.48, 10.027], [9.597, 5.357, 8.968], [2.801, 3.085, 12.038], [9.003, 0.622, 7.96], [7.481, 0.161, 7.53], [2.259, 6.639, 11.736], [3.97, 4.987, 23.534], [5.12, 3.236, 23.959], [8.306, 8.572, 19.865], [5.567, 3.313, 18.489], [0.257, 6.847, 18.412], [0.439, 10.263, 18.802], [10.37, 3.246, 23.963], [6.82, 3.192, 20.204], [5.664, 9.996, 16.52], [1.711, 5.294, 18.133], [2.678, 3.244, 23.91], [7.177, 1.598, 18.004], [5.441, 4.987, 22.145], [1.588, 3.27, 20.14], [9.386, 6.815, 19.902], [5.44, 8.489, 22.143], [10.367, 10.245, 23.958], [5.59, 10.092, 18.558], [7.925, 10.243, 23.909], [7.967, 8.493, 21.951], [5.441, 1.49, 22.14], [9.381, 3.251, 20.118], [2.676, 10.241, 23.906], [1.643, 10.238, 20.385], [4.136, 6.7, 20.128], [2.72, 1.496, 21.951], [6.175, 6.853, 16.636], [2.718, 8.494, 21.946], [2.808, 10.158, 16.357], [5.117, 10.24, 23.956], [5.115, 6.738, 23.958], [4.386, 7.974, 14.736], [8.542, 5.003, 16.283], [1.306, 10.246, 22.433], [3.116, 1.438, 19.897], [7.969, 4.992, 21.954], [10.366, 6.742, 23.959], [1.577, 6.705, 20.286], [7.924, 6.746, 23.909], [6.862, 10.373, 20.225], [6.559, 3.24, 22.433], [8.309, 1.535, 19.851], [1.309, 3.246, 22.435], [4.133, 10.17, 20.058], [4.439, 8.38, 18.318], [7.97, 1.495, 21.952], [9.426, 10.268, 20.231], [7.927, 3.243, 23.91], [5.665, 6.72, 18.612], [3.968, 8.489, 23.532], [9.218, 8.492, 23.537], [8.306, 4.962, 19.837], [6.555, 6.739, 22.434], [9.222, 4.992, 23.538], [2.674, 6.744, 23.902], [3.973, 1.489, 23.534], [9.637, 8.839, 18.162], [2.979, 5.052, 19.78], [6.557, 10.241, 22.433], [0.19, 8.494, 22.147], [4.522, 1.433, 18.292], [1.902, 1.219, 18.303], [6.965, 8.522, 18.441], [1.586, 8.495, 18.397], [9.222, 1.495, 23.538], [3.005, 8.396, 19.842], [0.192, 1.498, 22.147], [2.719, 4.989, 21.949], [1.304, 6.743, 22.43], [9.399, 6.867, 16.832], [4.275, 0.061, 11.039], [0.19, 4.994, 22.145], [9.733, 4.886, 18.276], [1.954, 3.178, 16.873], [5.917, 8.37, 15.63], [6.911, 1.829, 15.283], [4.118, 3.25, 19.97], [6.862, 7.584, 10.973], [4.876, 2.992, 16.393], [9.884, 1.467, 18.468], [7.566, 8.586, 14.766], [7.102, 4.886, 18.191], [8.922, 2.983, 16.561], [8.91, 4.14, 12.591], [8.726, 5.991, 14.514], [2.493, 9.947, 11.791], [2.958, 1.857, 14.514], [9.209, 8.756, 15.955], [6.566, 0.917, 10.196], [1.875, 4.962, 15.948], [3.204, 1.593, 16.504], [0.405, 3.21, 18.465], [5.056, 7.51, 11.516], [3.02, 9.575, 13.431], [4.493, 5.034, 18.287], [0.424, 8.88, 15.091], [2.431, 8.665, 15.225], [0.152, 4.774, 15.643]]}, "structure_after_r2SCAN": {"cell_angstrom": [10.5, 10.5, 29.0], "elements": "O O O O O Si Si Si Si O Si Si O O O O O O O O Si Si O O Si Si O O O O Si O O Si Si O O Si O O Si Si Si Si O Si O O O O O O Si Si O O O Si O O O O O Si O O O O O Si O O Hf O Hf Hf Hf Hf O O O O O O O O O O O Hf O O O O O O O O O O O O O O Hf Hf Hf O O O O O Hf Hf Hf O O O O O Hf Hf Hf Hf Hf Hf O Hf O Hf Hf O O O O O Hf Hf O O Hf O O O O O Nb O O Nb O O O O O O O Nb O Zr O Nb Zr Zr O O O O Zr O", "tags": "01101001111001001110010101100011110000111111101110000111000000000011100122111121112121122122212112121221121221212121121212212222112211112122211211111111111111111111111111", "positions_angstrom": [[1.5, 6.109, 8.372], [8.52, 1.555, 11.751], [1.12, 8.544, 12.443], [9.453, 1.032, 5.045], [10.312, 6.238, 12.397], [4.208, 8.184, 6.05], [9.647, 2.476, 5.84], [7.788, 1.075, 16.187], [0.83, 7.182, 11.599], [2.896, 8.548, 10.502], [8.05, 4.917, 9.169], [3.072, 6.487, 8.238], [7.533, 4.379, 7.741], [8.395, -0.391, 16.019], [8.498, 3.562, 5.426], [2.8, 2.696, 7.364], [2.162, 1.674, 9.598], [0.14, 2.964, 10.927], [6.796, 3.975, 15.018], [9.347, 2.106, 7.403], [7.524, 4.675, 6.155], [9.069, 3.058, 11.384], [7.769, 8.031, 7.484], [2.708, 4.198, 14.202], [6.704, 9.218, 7.513], [0.051, 6.652, 8.706], [7.783, 6.59, 12.151], [3.265, 4.152, 5.28], [8.193, 6.123, 5.77], [9.105, 8.671, 5.244], [1.545, 2.144, 11.049], [4.933, 2.879, 13.473], [9.123, 0.424, 9.544], [3.304, 2.875, 13.454], [9.963, 10.041, 5.556], [0.976, 9.902, 5.037], [5.645, 8.907, 6.328], [2.952, 1.328, 8.228], [1.252, 0.731, 11.782], [6.75, 6.264, 19.875], [8.927, 5.674, 13.004], [3.549, 7.148, 10.954], [7.99, 0.412, 10.728], [5.818, 2.724, 14.858], [8.118, 3.676, 10.191], [2.338, 2.895, 5.807], [7.707, 9.317, 11.147], [3.884, 6.364, 9.614], [7.156, 6.255, 9.642], [3.351, 7.867, 7.403], [0.69, 3.065, 5.675], [9.98, 10.101, 7.178], [4.397, 5.188, 5.918], [5.267, 0.097, 9.723], [5.909, 9.17, 9.019], [1.405, 6.469, 15.769], [5.934, 4.643, 5.715], [2.359, 10.478, 5.652], [3.961, 5.355, 7.486], [3.424, 9.337, 5.23], [2.252, 0.192, 7.284], [2.692, 1.472, 5.057], [4.458, 0.77, 8.492], [8.807, 7.499, 6.377], [10.143, 7.243, 7.24], [4.354, 6.725, 5.303], [0.188, 7.507, 10.092], [9.559, 5.436, 9.019], [2.695, 2.896, 11.912], [9.003, 0.622, 7.96], [7.481, 0.161, 7.53], [2.289, 6.388, 11.659], [3.827, 4.495, 23.184], [4.977, 2.744, 23.609], [8.104, 8.061, 19.443], [5.396, 2.825, 18.2], [0.106, 6.377, 18.078], [0.292, 9.73, 18.414], [10.227, 2.754, 23.613], [6.681, 2.695, 19.866], [4.765, 9.796, 16.201], [1.639, 4.874, 17.75], [2.535, 2.752, 23.56], [6.929, 1.046, 17.691], [5.297, 4.495, 21.795], [1.435, 2.765, 19.78], [9.251, 6.324, 19.596], [5.296, 7.997, 21.792], [10.223, 9.753, 23.608], [5.386, 9.711, 18.199], [7.782, 9.751, 23.558], [7.824, 8.001, 21.601], [5.298, 0.998, 21.79], [9.227, 2.709, 19.754], [2.532, 9.748, 23.555], [1.482, 9.764, 20.023], [3.986, 6.242, 19.77], [2.576, 1.004, 21.6], [5.629, 6.332, 16.271], [2.574, 8.002, 21.596], [1.889, 9.812, 15.883], [4.974, 9.747, 23.605], [4.972, 6.245, 23.608], [3.609, 7.439, 14.612], [8.396, 4.467, 16.051], [1.162, 9.754, 22.082], [2.925, 1.005, 19.578], [7.825, 4.5, 21.603], [10.223, 6.25, 23.609], [1.421, 6.196, 19.932], [7.78, 6.254, 23.558], [6.699, 9.835, 19.872], [6.416, 2.748, 22.083], [8.151, 0.994, 19.518], [1.166, 2.754, 22.084], [3.981, 9.699, 19.688], [4.304, 7.914, 17.916], [7.827, 1.003, 21.602], [9.264, 9.722, 19.864], [7.784, 2.751, 23.56], [5.482, 6.21, 18.252], [3.825, 7.996, 23.181], [9.075, 8.0, 23.186], [8.21, 4.468, 19.496], [6.412, 6.247, 22.084], [9.078, 4.5, 23.187], [2.531, 6.252, 23.551], [3.83, 0.997, 23.184], [9.496, 8.3, 17.822], [2.824, 4.57, 19.454], [6.413, 9.749, 22.083], [0.046, 8.002, 21.796], [4.298, 1.034, 18.019], [1.723, 0.76, 17.979], [6.832, 8.171, 17.835], [1.462, 8.0, 18.089], [9.079, 1.003, 23.187], [2.864, 7.929, 19.509], [0.048, 1.006, 21.796], [2.576, 4.497, 21.598], [1.16, 6.251, 22.08], [8.902, 6.298, 16.822], [4.339, 0.017, 11.028], [0.046, 4.501, 21.794], [9.678, 4.35, 17.978], [1.767, 2.709, 16.518], [5.083, 7.96, 15.538], [6.741, 1.37, 14.952], [3.967, 2.795, 19.714], [6.859, 7.573, 10.982], [4.771, 2.547, 16.112], [9.684, 0.897, 18.107], [6.677, 8.228, 14.632], [6.978, 4.396, 17.852], [8.736, 2.406, 16.33], [8.869, 4.102, 12.598], [8.533, 5.986, 14.478], [2.635, 9.92, 11.873], [2.832, 1.559, 14.246], [8.486, 8.056, 15.756], [6.583, 0.942, 10.126], [1.598, 4.579, 15.695], [3.0, 1.0, 16.174], [0.234, 2.595, 18.098], [5.076, 7.404, 11.575], [3.176, 9.567, 13.476], [4.341, 4.538, 18.002], [-0.368, 8.272, 14.768], [1.621, 8.294, 14.733], [-0.108, 4.234, 15.266]]}, "run_times": ["melt and quench of 2 cells with the learned potential PET-MAD, 64 runs (170 atoms): 2,002 to 7,638 s each on 4 vCPUs (AMD EPYC, Intel Xeon).", "r²SCAN relaxation, 128 runs (170 atoms): 120 to 1,322 s each on 16 vCPUs (AMD EPYC, Intel Xeon).", "HSE06 single point, 4 runs (170 atoms): 693 to 792 s each on 16 vCPUs (AMD EPYC)."]}